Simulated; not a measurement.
{"formula": "Zr2Mn3Ga", "space_group": "P6_3/mmc", "property": "electric field gradients and quadrupole couplings", "method": {"name": "r²SCAN", "program": "dft", "known_error": "In our tests on 74 crystals, none a known magnet or with a U, 83 quadrupole couplings lay typically 10% from the measured ones, but small ones can be far off, and in four salts with nearly degenerate d orbitals Fe's Mössbauer splittings were mostly 1.6 to 3 times too large."}, "notes": ["The gradients are for atoms at rest. Vzz is the tensor's principal value of largest size. A coupling is the size of eQVzz/h, for the isotope's tabulated quadrupole moment Q (Stone, IAEA, INDC(NDS)-0833, 2021).", "The remaining notes are on the crystal's structure and ground state.", "A non-collinear magnetic order, of which none was calculated, may be lower.", "r²SCAN can give a metal moments that are too large, or that the real one lacks, and can choose the wrong order.", "r²SCAN's large moments on Mn made several metals' volumes over 5% too large in our tests."], "caution": "Some of these results are doubtful; see the notes after them.", "structure": {"cell": {"a": 5.298, "c": 8.395}, "sites": [["Zr", "4f", "1/3", "2/3", 0.053], ["Mn", "6h", 0.8303, 0.6606, 0.25], ["Ga", "2a", 0, 0, 0]], "relaxed_in": "r²SCAN", "starting_structure": "a guess, made by putting other elements into another crystal's structure, and relaxing or resizing it with learned potentials"}, "values": {"sites": {"Zr": {"Vzz_1e21_V_per_m2": -2.78, "asymmetry": 0.24, "isotope": "91Zr", "quadrupole_coupling_size_MHz": 11.8, "highest_NQR_line_MHz": 3.51}, "Mn": {"Vzz_1e21_V_per_m2": -3.02, "asymmetry": 0.59, "isotope": "55Mn", "quadrupole_coupling_size_MHz": 24.1, "highest_NQR_line_MHz": 6.82}, "Ga": {"Vzz_1e21_V_per_m2": -2.04, "asymmetry": 0.1, "Vzz_axis": "along c", "isotope": "69Ga", "quadrupole_coupling_size_MHz": 8.44, "highest_NQR_line_MHz": 4.23}}}, "ground_state": {"method": "r²SCAN", "program": "dft", "energy_above_hull_meV_per_atom": 5, "magnetic_order": "antiferromagnetic"}, "notes_on_the_results": {"notes": ["Among the atoms of Ga, Vzz lies along 2 different directions.", "By Löwdin's projections, Ga's p orbital along the axis of Vzz holds 1.06 electrons, and the two across it 1.01 each on average. These counts move charge from anions to cations, so they compare only between sites with like neighbours, and to about 0.03 electron. In our tests an imbalance of under 0.2 electron followed the gradient poorly.", "At Zr and Mn, a coarser mesh of k-points may change the gradient by up to a quarter, or by 0.04 × 10²¹ V/m² where it is small.", "The gradients are those of the magnetic state, whose order, uneven filling of the orbitals or slight distortion can give a site a gradient or an asymmetry that the structure's symmetry forbids. Where it makes a site's atoms differ, the largest is given. Vzz runs from −3.02 to −2.49 at Mn. An NQR line leaves out the hyperfine field of that order, which would split it.", "The remaining notes are on the crystal's structure and ground state.", "In its magnetic order, a distortion strains the crystal by up to 0.2% and shifts atoms by up to 0.05 Å, which is averaged out in the structure that is given."]}, "run_times": {"this_property": ["r²SCAN single point with electric field gradients, 2 runs (24 atoms, spin-polarised): 59 s (224 k-points) and 2.1 min (450 k-points) on 16 vCPUs (AMD EPYC).", "r²SCAN single point (24 atoms, 300 k-points, spin-polarised): 1.8 min on 16 vCPUs (AMD EPYC).", "Together these used 79 vCPU-minutes."]}}